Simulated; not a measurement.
{"formula": "SrHgO2", "space_group": "R-3m", "property": "large polarons", "method": {"name": "r²SCAN, by Fröhlich's model and Feynman's solution of it, from the band masses, the Born charges and the vibrations at Γ", "program": "dft", "known_error": "In our tests on six simple semiconductors and halides, the electrons' coupling lay within 20% of the value that follows from measurements in five (listed by Devreese, arXiv:cond-mat/0004497) and was half of it in CuCl (whose measured phonon we took from memory), and holes, edges of d or f bands and compounds of Pb, Bi or Po weren't tested."}, "notes": ["Spin–orbit coupling is left out. Where an edge is made of the levels of Hg, other than s levels, it can change that carrier's mass severalfold, and the other values change with the mass.", "Masses are in electron masses, at the polar phonons' energy from each band edge, and α is the Fröhlich coupling. The model leaves out short-range forces, which can trap a carrier whatever its α.", "Here k is in the reciprocal vectors of the cell that is given.", "The remaining notes are on the crystal's structure and ground state.", "A measured crystal that otherwise matches it is reported with a distortion to a lower symmetry, which the calculated one lacks.", "The gap in r²SCAN is typically 20 to 30% too narrow, by our tests."], "values": {"electron_frohlich_coupling": 2.03, "electron_polaron_binding_meV": 91, "electron_polaron_mass_m_e": 0.9, "hole_frohlich_coupling": 3.25, "hole_polaron_binding_meV": 148, "hole_polaron_mass_m_e": 3.7, "mean_longitudinal_polar_phonon_meV": 44}, "structure": {"cell": {"a": 3.833, "c": 19.06}, "sites": [["Sr", "3a", 0, 0, 0], ["Hg", "3b", 0, 0, 0.5], ["O", "6c", 0, 0, 0.3969]], "relaxed_in": "r²SCAN", "starting_structure": "a calculated one from the Materials Project"}, "ground_state": {"method": "r²SCAN", "program": "dft", "energy_above_hull_meV_per_atom": 0, "magnetic_order": "none"}, "notes_on_the_results": {"notes": ["ε∞ is 3.55 and ε₀ is 6.87, and 1/ε∞ − 1/ε₀, as a mean over directions, is 0.137. The longitudinal polar modes that screen most lie between 23 and 86 meV. One mean stands for them only roughly.", "Electrons, at Γ: the conductivity mass is 0.60, and α uses ⟨√m⟩² = 0.64. Summed over the polar modes, α is 2.03, and with a mean phonon of 44 meV the length √(ħ/2mω) is 11.7 Å. The polaron is bound by 90.7 meV, and its mass is 0.90.", "Holes, at the zone-boundary point k = (0, 0, 1.5): the conductivity mass is 1.6, and α uses ⟨√m⟩² = 1.6, over 2 bands. Summed over the polar modes, α is 3.25, and with a mean phonon of 43 meV the length √(ħ/2mω) is 7.3 Å. The polaron is bound by 148 meV, and its mass is 3.7. With the band's anisotropy, the coupling is taken to add to the polaron's mass as α = 3.72 would in a round band. The bands' mixing, which is left out, would make the polaron heavier. By direction and band, the masses run from about 0.75 to 5.9 or more, so one mass stands for them only roughly."]}, "run_times": {"this_property": ["r²SCAN DFPT Γ-point phonons, permittivity and Born charges with their ground state (4 atoms, 108 k-points, further k-points of its own for the field's response): 18 s on 4 vCPUs (AMD EPYC).", "r²SCAN single point with band energies, 3 runs (4 atoms, 108 k-points): from 5 s (bands at 1 k-point) to 8 s (bands at 56 k-points) on 4 vCPUs (AMD EPYC), summing to 19 s.", "Together these used 2.5 vCPU-minutes."]}}